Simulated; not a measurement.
{"formula": "Mn3Ni", "space_group": "P6_3/mmc", "property": "electric field gradients and quadrupole couplings", "method": {"name": "r²SCAN", "program": "our DFT code", "known_error": "In our tests on 74 crystals, none a known magnet or with a U, 83 quadrupole couplings lay typically 10% from the measured ones, but small ones can be far off, and in four salts with nearly degenerate d orbitals Fe's Mössbauer splittings were mostly 1.6 to 3 times too large."}, "notes": ["The gradients are for atoms at rest. Vzz is the tensor's principal value of largest size. A coupling is the size of eQVzz/h, for the isotope's tabulated quadrupole moment Q (Stone, IAEA, INDC(NDS)-0833, 2021).", "The gradient at Ni is less sure than the known error says. In our repeats of gradients over 0.3 × 10²¹ V/m² that passed our other checks, our DFT code's and VASP's sizes differed by over a quarter at 17 of 48 sites of Ni and 12 of 44 of Ir, against 4% of all others.", "The remaining notes are on the crystal's structure and ground state.", "r²SCAN can give a metal moments that are too large, or that the real one lacks, and can choose the wrong order.", "r²SCAN's large moments on Mn made several metals' volumes over 5% too large in our tests."], "caution": "Some of these results are doubtful; see the notes after them.", "values": {"sites": {"Mn": {"Vzz_1e21_V_per_m2": -1.84, "asymmetry": 0.88, "isotope": "55Mn", "quadrupole_coupling_size_MHz": 14.6, "highest_NQR_line_MHz": 3.95}, "Ni": {"Vzz_1e21_V_per_m2": 4.53, "asymmetry": 0.32, "isotope": "61Ni", "quadrupole_coupling_size_MHz": 17.7, "highest_NQR_line_MHz": 9.02}}}, "structure": {"cell": {"a": 5.273, "c": 4.309}, "sites": [["Mn", "6h", 0.8291, 0.6582, 0.25], ["Ni", "2c", "1/3", "2/3", 0.25]], "relaxed_in": "r²SCAN", "starting_structure": "a calculated one from the Open Quantum Materials Database"}, "ground_state": {"method": "r²SCAN", "program": "our DFT code", "energy_above_hull_meV_per_atom": 22, "magnetic_order": "ferrimagnetic"}, "notes_on_the_results": {"notes": ["By Löwdin's projections, Mn's d orbitals hold 5.54 electrons, and dxy + dx²−y² − (dxz + dyz)/2 − dz² is −0.05, with z along the axis of Vzz. These counts move charge from anions to cations, so they compare only between sites with like neighbours, and to about 0.03 electron. A positive imbalance makes Vzz more positive, but uneven p orbitals, which aren't counted, often outweigh it.", "At Ni, a coarser mesh of k-points may change the gradient by up to a quarter, or by 0.04 × 10²¹ V/m² where it is small.", "The gradients are those of the magnetic state, whose order, uneven filling of the orbitals or slight distortion can give a site a gradient or an asymmetry that the structure's symmetry forbids. Where it makes a site's atoms differ, the largest is given. Vzz runs from −1.84 to +1.31 at Mn. An NQR line leaves out the hyperfine field of that order, which would split it.", "Where the asymmetry is near 1, Vzz's sign and axis say little.", "The remaining notes are on the crystal's structure and ground state.", "Another structure of this formula, one built by analogy with a form of Mn₃Fe, in space group P4/mmm, lies 15 meV per atom below the crystal.", "A non-collinear magnetic order, of which none was calculated, is likely to be lower.", "In its magnetic order, a distortion strains the crystal by up to 0.7% and shifts atoms by up to 0.07 Å, which is averaged out in the structure that is given."]}, "run_times": {"this_property": ["Our DFT code, r²SCAN single point with electric field gradients, 2 runs (8 atoms, spin-polarised): 59 s (1,872 k-points) and 2.2 min (4,096 k-points) on 16 vCPUs (AMD EPYC).", "Our DFT code, r²SCAN single point (8 atoms, 864 k-points, spin-polarised): 24 s on 16 vCPUs (AMD EPYC).", "Together these used 58 vCPU-minutes."]}}